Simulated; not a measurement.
{"formula": "Sc3NiRh", "space_group": "P2_1/m", "property": "orbital make-up of the electronic states", "method": {"name": "r²SCAN, with Löwdin's projections of the states", "program": "our DFT code", "known_error": "In our tests on 61 crystals, our DFT code and VASP agreed within 0.05 eV on a centre and 1 point on a share nine times in ten, but another choice of orbitals often changes a share by 10 to 60% of itself, and typically moves a centre by 0.1 eV, or by 0.3 for an early metal's d and 0.7 for a metal's p."}, "notes": ["Our DFT code projects the states on free atoms' orbitals, made orthogonal by Löwdin's method, and our own script averages over energy, so counts and shares are approximate.", "A shell's centre is the mean energy of the middle 80% of its filled states, over all its element's atoms, and its marks are the means around their 10% and 90% points. Its count includes its share of the bonds, so a formally empty shell has one too.", "Energies are from the Fermi level, and states are counted down to −12 eV, or −17 for Sc 3d. A shell may have gaps between its marks, so its centre is a mean and needn't be a level. Weight in a distant band can pull a mark far out, and the centre too.", "Densities of states are of both spins, and are converged to about 5%, except beside narrow peaks and in dips. Those at the Fermi level are averaged over about 0.1 eV, so beside a steep edge they take in its tail.", "The rest of the states lies in shells that aren't named, such as most elements' outer s, or in no orbital, as between the atoms. Most metals' empty p shells aren't projected on, so their neighbours' counts and shares take in part of that weight.", "The d shell of Sc is wide enough to take in part of the neighbours' states, so its weight in the filled states and at the Fermi level can be too high."], "values": {"filled_shells": {"Sc 3d": {"electrons_per_atom": 1.8, "centre_eV": -2.01, "lower_mark_eV": -3.6, "upper_mark_eV": -0.3}, "Ni 3d": {"electrons_per_atom": 8.9, "centre_eV": -2.28, "lower_mark_eV": -3.3, "upper_mark_eV": -1.2}, "Rh 4d": {"electrons_per_atom": 8.5, "centre_eV": -2.85, "lower_mark_eV": -3.5, "upper_mark_eV": -2.0}}, "states_at_the_fermi_level_per_eV_per_atom": 0.64, "mean_states_per_eV_per_atom_in_ranges_from_the_fermi_level": {"−1.5 to 0 eV": 0.7, "−0.3 to 0 eV": 0.67, "0 to 0.3 eV": 0.85, "0 to 1.5 eV": 1.21}, "shares_at_the_fermi_level_percent": {"Sc 3d": 64, "Ni 3d": 8, "Rh 4d": 6, "the rest": 22}, "states_at_the_fermi_level_per_eV_per_atom_of_its_element": {"Sc 3d": 0.69, "Ni 3d": 0.24, "Rh 4d": 0.18}}, "structure": {"cell": {"a": 6.67, "b": 3.899, "c": 7.583, "beta": 109.93}, "sites": [["Sc", "2e", 0.0859, 0.25, 0.2327], ["Sc", "2e", 0.3077, 0.25, 0.9265], ["Sc", "2e", 0.6391, 0.25, 0.4019], ["Ni", "2e", 0.0606, 0.25, 0.5866], ["Rh", "2e", 0.6516, 0.25, 0.8116]], "relaxed_in": "r²SCAN", "starting_structure": "a calculated one from the Alexandria database"}, "ground_state": {"method": "r²SCAN", "program": "our DFT code", "energy_above_hull_meV_per_atom": 50, "magnetic_order": "none"}, "notes_on_the_results": {"notes": ["Within 1.5 eV of the Fermi level the density of states, per eV and atom and averaged over about 0.1 eV, is highest (1.69) at +0.80 eV. Within 1.5 eV of the Fermi level it is lowest (0.41) at −0.75 eV."]}, "run_times": {"this_property": ["Our DFT code, r²SCAN single point with density of states (10 atoms, 270 k-points, 1,683-point k-mesh for the density of states): 34 s on 16 vCPUs (AMD EPYC)."]}}